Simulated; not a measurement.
{"formula": "Bi3(TeO6)(BO3)", "space_group": "P6_3", "property": "band gap under pressure", "method": {"name": "r²SCAN, from cells of slightly less and more volume with the shape and atoms relaxed, at 0 K", "program": "dft", "known_error": "In our tests of r²SCAN on nine mostly stiff crystals without moments, the gap's dE/d ln V was on average 1.0 eV from the measured one and its dE/dP 7 meV per GPa, though a soft crystal's error per GPa can be many times that."}, "notes": ["The slopes leave out spin–orbit coupling, which can change them.", "The remaining notes are on the crystal's structure and ground state.", "With spin–orbit coupling a gap in r²SCAN is usually too narrow, so it needn't be nearer the real one than the gap without."], "caution": "Some of these results are doubtful; see the notes after them.", "values": {"gap_slope_with_pressure_meV_per_GPa": null, "gap_slope_with_log_volume_eV": null, "least_direct_gap_slope_with_log_volume_eV": null, "hydrostatic_bulk_modulus_GPa": 69.9}, "structure": {"cell": {"a": 8.798, "c": 5.87}, "sites": [["Bi", "6c", 0.0491, 0.3466, 0], ["B", "2a", 0, 0, 0.1851], ["Te", "2b", "1/3", "2/3", 0.5275], ["O", "6c", 0.079, 0.1799, 0.6798], ["O", "6c", 0.1249, 0.5842, 0.7161], ["O", "6c", 0.2141, 0.7538, 0.3395]], "relaxed_in": "r²SCAN", "starting_structure": "a measured one from the Crystallography Open Database"}, "ground_state": {"method": "r²SCAN", "program": "dft", "energy_above_hull_meV_per_atom": 0, "band_gap_eV": 3.33, "band_gap_with_spin_orbit_eV": 2.88, "magnetic_order": "none"}, "notes_on_the_results": {"notes": ["With 2% less and more volume (steps of 0.02 in ln V), and the shape and atoms relaxed, the pressure changes by +1.50 and −1.29 GPa, which is a bulk modulus of 69.9 GPa. Each 1% of volume changes a by 0.30% and c by 0.40%.", "The r²SCAN gap changes by −4 meV when squeezed and by +20 meV when stretched. Those make no single slope. The squeezed side alone gives a dE/d ln V of 0.22 eV and the stretched side 0.99, and neither counts as a result.", "The least direct gap changes by −11 meV when squeezed and by +24 meV when stretched. Those make no single slope. The squeezed side alone gives a dE/d ln V of 0.53 eV and the stretched side 1.22, and neither counts as a result.", "The remaining notes are on the crystal's structure and ground state.", "Without spin–orbit coupling, a wide gap in r²SCAN of an oxide of Bi is typically within about 10% of the measured edge of absorption."]}, "run_times": {"this_property": ["r²SCAN relaxation in a fixed cell, 5 runs (28 atoms, 175 k-points): from 35 s (4 steps) to 75 s (7 steps) on 16 vCPUs (AMD EPYC), summing to 4.5 min.", "r²SCAN single point with band energies, 3 runs (28 atoms, 36 k-points, bands at 35 k-points): 18 to 19 s each on 16 vCPUs (AMD EPYC), summing to 56 s.", "Together these used 87 vCPU-minutes."]}}